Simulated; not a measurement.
{"formula": "Ba3CeFe2O8", "space_group": "P-3m1", "property": "magnetocrystalline anisotropy and orbital moments", "method": {"name": "r²SCAN with spin–orbit coupling, in the projected form, by second variation", "program": "dft", "known_error": "On insulators with first-row d³ or high-spin d⁵ ions in our tests, it missed the measured anisotropy by up to 0.35 meV per magnetic atom. On eight of those in the DFT code, second variation missed by up to 0.13 meV, which was half of that crystal's measured value, and gave the wrong sign for one with a tiny anisotropy. r²SCAN has no unique form for spins that can tilt. On 60 random magnets with small cells, in the DFT code but with older PAW data and coarser k-meshes, the spin–orbit part in its multicollinear form, which we trust less, differed from the projected form's by a median of 21%, and had the other sign for 6. In the projected form, second variation came within 10% of self-consistent runs for 56 of the 58 of those that had both."}, "notes": ["The anisotropy is for 0 K, and includes the dipolar energy. We haven't tested the orbital moments against measurements.", "An element's sites are numbered as they come in the structure.", "The remaining notes are on the crystal's structure and ground state.", "In our tests on oxides, the gap in r²SCAN with a U missed measured ones by 0.5 eV on average, and was about as often too wide as too narrow.", "r²SCAN+U can choose the wrong magnetic order, or give one to a crystal that really has none."], "structure": {"cell": {"a": 6.012, "c": 7.585}, "sites": [["Ba", "1a", 0, 0, 0], ["Ba", "2d", "1/3", "2/3", 0.34], ["Ce", "1b", 0, 0, 0.5], ["Fe", "2d", "1/3", "2/3", 0.7904], ["O", "2d", "1/3", "2/3", 0.0266], ["O", "6i", 0.1687, 0.8313, 0.6814]], "relaxed_in": "r²SCAN+U (U = 1 eV on Ce and 2.5 eV on Fe)", "starting_structure": "a calculated one from the Alexandria database"}, "values": {"anisotropy_constant_MJ_per_m3": 0.18, "anisotropy_energy_meV_per_magnetic_atom": 0.14, "easy_axis": "[0.50 1 0.39]", "hard_axis": "[−0.41 −0.83 1]", "direction_is_clear_of_the_known_error": false, "orbital_moments_μB": {"spins along [0.50 1 0.39]": {"Ce": -0.04, "Fe": 0.013, "O1": 0.002}, "spins along a": {"Ce": -0.005, "Fe": 0.014, "O1": 0.003}}}, "ground_state": {"method": "r²SCAN+U", "program": "dft", "energy_above_hull_meV_per_atom": 67, "magnetic_order": "antiferromagnetic"}, "notes_on_the_results": {"notes": ["In the calculated order, spins are opposed in 2/3 of the Fe–Fe pairs at 4.71 Å and in 2/3 at 5.61 Å. The real crystal's pattern can be another.", "Spin–orbit coupling is added to the collinear state by second variation. In r²SCAN the spin moments within atomic spheres are Ce ±0.08, Fe ±3.51, O1 ±0.27, O2 ±0.14 μB. This calculation leaves out the U, so its moments and gap differ from the ground state's. Without spin–orbit coupling, and on a rough k-mesh, the gap is about 1.7 eV.", "The easiest direction comes out as [0.50 1 0.39]. Spins along a cost 0.136 meV per magnetic atom more, and along [−0.41 −0.83 1], the hardest, 0.150. The barrier between the first two is K = 0.184 MJ/m³. In our tests on insulators semilocal functionals have missed by as much as this K, so which direction is easiest is in some doubt. The order has less symmetry than the crystal, and this is for the domain whose spins are reversed by the shortest step along [110] and kept by that along a.", "In meV per magnetic atom, the energy along a less that along [0.50 1 0.39] is made of +0.127 from spin–orbit coupling in second variation and +0.009 from the dipolar fields between the atoms (without a sample's shape). Half the change in each element's spin–orbit energy is Ba +0.013, Ce +0.143, Fe −0.018, O −0.009. That splits what two elements cause together equally between them, and would add up to the first part if second order were exact.", "Orbital moments are means over a site's atoms, projected on orthogonalised (Löwdin) atomic orbitals, in second variation, and positive where parallel to the atom's spin.", "The dipolar part is summed over the spin density of the run without spin–orbit coupling. It leaves out each atom's field on itself, taking an atom to be all the points that lie nearest to it. With touching spheres as the atoms, it would be +0.005 meV per magnetic atom, in place of +0.009.", "In its projected form, r²SCAN sees the spin density only along the direction that is being tested, so a tilt of the spins away from that direction has no exchange field.", "The finest k-mesh has 144 points, with a smearing of 0.05 eV. The directions are compared by their free energies at that smearing. The PAW data and the cutoff, of 594 eV, are the defaults of the DFT code."]}, "run_times": {"this_property": ["r²SCAN single point (28 atoms, 18 k-points, spin-polarised): 41 s on 8 vCPUs (Intel Xeon).", "NumPy and SciPy, dipolar sum over the spin density: 18 s on 8 vCPUs (Intel Xeon).", "r²SCAN single point with force-theorem magnetic anisotropy, continued from the converged state, 2 runs (28 atoms, 18 k-points, spin-polarised): 1.8 min and 6.8 min (144-point k-mesh for the non-self-consistent bands) on 8 vCPUs (Intel Xeon).", "Together these used 77 vCPU-minutes."]}}